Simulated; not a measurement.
{"formula": "MgCN2", "space_group": "R-3m", "property": "point defect", "of": {"defect": "Zn on Mg's site"}, "method": {"name": "r²SCAN supercell at one k-point, searched from several starting structures in PBEsol, corrected for its size, and set against HSE06's band edges", "program": "VASP 6.6.1, with our DFT code for the band edges and the permittivity, and pydefect 0.10.1 for the correction", "known_error": "This sort of defect wasn't checked systematically, but donors' levels deeper than 0.1 eV were 0.4 eV from measured ones on average, and anion vacancies' 0.6 eV; formation energies were 0.5 eV off for Schottky and Frenkel pairs, nearly all in halides, and a like calculation of neutral oxygen vacancies was 0.8 eV off."}, "notes": ["Charges from +2 to −2 were calculated, in a supercell of 60 atoms whose images lie 9.5 Å apart. There, at one mean-value k-point, away from Γ, VASP relaxed 13 defect structures with PBEsol, and then, with r²SCAN, the best at each charge that the defect held. A relaxation stops, often at its first step in the second functional, once it is predicted to gain under 4 meV more in the first or 8 meV in the second, and that gain is counted. One that runs out of steps may have up to 50 meV left. The size correction (after Kumagai and Oba) uses a static permittivity of 6.1 to 12.1 by axis.", "N₂ is taken as no richer than at 1000 K and 1 bar, and all else is at 0 K.", "The remaining notes are on the crystal's structure and ground state.", "The gap in r²SCAN is typically 20 to 30% too narrow, by our tests."], "caution": "Some of these results are doubtful; see the notes after them.", "structure": {"cell": {"a": 3.264, "c": 14.125}, "sites": [["Mg", "3a", 0, 0, 0], ["C", "3b", 0, 0, 0.5], ["N", "6c", 0, 0, 0.4134]], "relaxed_in": "r²SCAN", "starting_structure": "a calculated one from the Materials Project"}, "values": {"host_band_gap_eV": 5.08, "stable_charges": [0, -1, -2], "transition_levels": [{"charges": "0/-1", "above_valence_band_eV": 4.72, "below_conduction_band_eV": 0.37}, {"charges": "-1/-2", "above_valence_band_eV": 4.91, "below_conduction_band_eV": 0.17}], "formation_energy_with_fermi_level_at_valence_band_top_eV": {"0": 1.75, "-1": 6.47, "-2": 11.38}, "formation_energy_with_fermi_level_in_mid_gap_eV": 1.75, "growth_for_these_energies": {"favours_the_defect": "most", "chemical_potentials_from_elements_at_0_K_eV": {"Zn": 0.0, "Mg": -0.95}, "in_equilibrium_with": ["elemental C", "N₂ gas at 1000 K and 1 bar", "elemental Zn"]}, "unpaired_electrons": {"0": 0, "-1": 1, "-2": 0}, "capture_of_a_carrier": {"charge_before": -1, "captures": "hole", "zero_phonon_line_eV": 4.72, "relaxation_energy_eV": 0.64, "mean_phonon_energy_meV": 76, "huang_rhys_factor": 8.3, "classical_barrier_to_nonradiative_capture_eV": 6.56, "emission_peak_if_radiative_eV": 4.08, "emission_width_at_300_K_eV": 0.55}}, "ground_state": {"method": "r²SCAN", "program": "our DFT code", "energy_above_hull_meV_per_atom": 0, "magnetic_order": "none"}, "notes_on_the_results": {"notes": ["Aligned by the mean electrostatic potential, HSE06's valence-band top lies 0.53 eV below r²SCAN's, and its conduction-band bottom 0.26 eV above r²SCAN's, whose gap is 4.29 eV with the supercell's settings. Unless it is said below, a deep level stays put while those edges move, so its depth changes by that edge's shift.", "At a charge of 0, it has 6 N at 2.19 Å, where Mg had 6 N at 2.20 Å. At a charge of −1, with one unpaired electron and 31% of the atoms' spin on one Zn, it has 6 N at 2.26 Å, where Mg had 6 N at 2.20 Å. At a charge of −2, it has 6 N at 2.53 to 2.56 Å, where Mg had 6 N at 2.20 Å. At a charge of +1 the defect has the localised hole. 26% of its orbital is on one N, with 38% in all on three more N nearby. The first N's bond to C, of 1.23 Å, hardly changes, its bond to Zn, of 2.18 Å, lengthens by 0.20 Å, and its 2 bonds to Mg, of 2.19 Å, lengthen by between 0.00 and 0.04 Å.", "At a charge of −1 the defect can capture a hole from the valence-band top, which frees 4.72 eV. The atoms then move, by 1.1 amu^½ Å in mass-weighted distance, and give 0.64 eV to phonons, so the emission peaks at 4.08 eV. Of that relaxation, 0.37 eV is the correction for the cell's size, mostly for the ions' polarisation beyond it. The motion and its forces are only those within the cell. By the forces that set off that motion, the phonons' mean energy is 76 meV, and so the Huang–Rhys factor is 8.3. That makes the band 0.52 eV wide at half its height in the cold, and 0.55 eV at 300 K. The two states' parabolas cross 6.6 eV up, which is the classical barrier to capture without light. Any error in HSE06's gap passes into these energies. Stiff modes rule the phonons' mean energy, so the Huang–Rhys factor is a lower bound. The hole is taken from its band's edge, though by this method it first traps itself in this crystal, by 0.18 eV, which would lower the zero-phonon line by as much. In our tests in GaN, this method's emission peaks were 0.15 to 0.9 eV too low.", "That near the conduction-band bottom, and at so high a charge, (−1/−2) may not lie in the gap at all, given the error of the correction for the cell's size.", "A hole traps itself beside it by 0.30 eV, and in the perfect crystal by 0.18 eV, so the defect hardly binds it, and the energy and levels at a charge of +1 aren't counted.", "These numbers aren't settled, and are only for information. With the Fermi level at the valence-band top, the formation energy came out at 1.45 eV at a charge of +1. A localised carrier's energy is from an orbital of the distorted cell without it, and moves with its band edge from r²SCAN to HSE06. Counted from the valence-band top, the runs put the level (+1/0) at 0.30 eV.", "The level (−1/−2) lies inside r²SCAN's own conduction band, and would leave the gap if it moved with that edge to HSE06's. By this method, the last electron at a charge of −1 and −2 is bound hardly more deeply, if at all, than one that traps itself in the perfect crystal, which gains 0.82 eV with its self-interaction avoided. So it may belong or pass to the host, and those charges may not be stable. The charge −1 is stable by only 0.10 eV, which is within this method's error, so it may not be stable at all. An electron that might trap itself beside it wasn't sought. Only the nearest neighbours are listed, so longer bonds may be left out. HSE06 often makes so wide a gap too narrow, by a few tenths of an eV or, in the widest, by over 2 eV, so levels may lie further from one edge or both than is given, and one just inside the true gap may be missed. The edges' error also passes into the formation energies of charged states, and of those with a shallow or localised carrier.", "The remaining notes are on the crystal's structure and ground state.", "Learned potentials relaxed some other structures of this formula and put them higher, and DFT didn't calculate them, so one may still be lower."]}, "run_times": {"this_property": ["Our DFT code, r²SCAN single point (4 atoms, 196 k-points): 2 s on 4 vCPUs (AMD EPYC).", "Our DFT code, HSE06 single point with band energies (4 atoms, 108 k-points, bands at 3 k-points): 5 s on 16 vCPUs (AMD EPYC).", "Our DFT code, r²SCAN single point with band energies (4 atoms, 392 k-points, bands at 4 k-points): 2 s on 4 vCPUs (AMD EPYC).", "Our DFT code, r²SCAN DFPT Γ-point phonons, permittivity and Born charges with their ground state (4 atoms, 196 k-points, 196-point k-mesh for the density and further k-points of its own for the field's response): 5 s on 4 vCPUs (AMD EPYC).", "pydefect, finite-size charge corrections, 17 runs: 2 to 4 s each on 4 vCPUs (AMD EPYC), summing to 38 s.", "Its runs, timed or not, include those on the perfect crystal, and any on an element, but not those behind its hull of competing phases."]}}